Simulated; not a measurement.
{"formula": "CaNiVO(PO4)2", "space_group": "Pnma", "property": "surface energy and band edges", "of": {"face": "(1 0 0)", "termination": "half a plane of O, with P at 0.85 Å, Ca at 1.25 Å, O at 1.74 Å, O at 1.94 Å, half a plane of O at 3.37 Å and V at 3.55 Å beneath it as cut"}, "method": {"name": "r²SCAN+U (U = 2.4 eV on Ni and 1 eV on V) on a slab", "program": "dft", "known_error": "Magnets with a gap are untested, and on ten faces of other crystals ionisation energies were on average 0.8 eV too low in r²SCAN and 0.4 eV off in HSE06, and up to 1.7 and 1.1 too low. No slab in those tests had a U."}, "notes": ["The slab was started in the crystal's magnetic order, and no other was tried at the face.", "The band edges are the crystal's own, and leave out the face's states in the gap.", "The moments are sizes, for each element's outermost atoms, however deep those lie. Each is within a sphere whose radius is about 0.4 of its atom's shortest bond, so a change in that bond at the face changes the value by that alone.", "The cut isn't flat, but goes round some atoms.", "The cut breaks 8.5 Ca–O (2.46 to 2.54 Å) and 8.5 Ni–O (2.04 Å) bonds per nm², for the two new faces together.", "In the slab's middle, the orbitals that have a U started from the crystal's own filling. Near its faces they went on from a thinner slab's, which had started from that too. The free atoms were slightly shaken. The outer ions' other fillings weren't searched, and one may lie lower.", "The slab is bare and stoichiometric. A learned potential (PET-OMat) chose its cut and starting positions, from which r²SCAN+U relaxed it, with its middle held. A reconstruction may have been missed.", "The remaining notes are on the crystal's structure and ground state.", "In our tests on oxides, the gap in r²SCAN with a U missed measured ones by 0.5 eV on average, and was about as often too wide as too narrow.", "r²SCAN+U can choose the wrong magnetic order, or give one to a crystal that really has none."], "caution": "Some of these results are doubtful; see the notes after them.", "values": {"surface_energy_J_per_m2": 1.19, "ionisation_energy_eV": 7.46, "electron_affinity_eV": 5.61, "gap_at_face_eV": 0.88, "filled_surface_states_above_valence_top_eV": 0.97, "tensile_surface_stress_averaged_over_directions_N_per_m": 1.3, "outer_atoms_move_out_from_slab_middle_A": {"O": -0.51}, "moment_within_spheres_of_topmost_atoms_μB": {"V": 0.8, "Ni": 1.69}, "their_moment_within_spheres_in_the_crystal_μB": {"V": 0.78, "Ni": 1.71}}, "structure": {"cell": {"a": 14.109, "b": 6.402, "c": 7.348}, "sites": [["Ca", "4c", 0.219, 0.25, 0.1212], ["Ni", "4a", 0, 0, 0], ["V", "4c", 0.1179, 0.25, 0.656], ["P", "4c", 0.3095, 0.25, 0.6173], ["P", "4c", 0.4366, 0.25, 0.1465], ["O", "4c", 0.0132, 0.25, 0.4969], ["O", "4c", 0.0631, 0.25, 0.8581], ["O", "4c", 0.2322, 0.25, 0.4655], ["O", "4c", 0.2461, 0.25, 0.7906], ["O", "4c", 0.4835, 0.25, 0.3342], ["O", "8d", 0.1302, 0.5519, 0.1115], ["O", "8d", 0.1308, 0.5608, 0.6299]], "relaxed_in": "r²SCAN+U (U = 2.4 eV on Ni and 1 eV on V)", "starting_structure": "a measured one from the Crystallography Open Database", "slab": {"atoms": 224, "thickness_A": 28.2, "surface_cell": {"a": 6.4, "b": 14.7, "gamma": 90.0}}}, "ground_state": {"method": "r²SCAN+U", "program": "dft", "energy_above_hull_meV_per_atom": 0, "magnetic_order": "antiferromagnetic"}, "notes_on_the_results": {"notes": ["Relaxing moves O atoms by up to 1.4 Å, so the values are of a face that has rearranged, and may no longer end as it was cut.", "A calculation of the band edges in HSE06 failed."]}, "run_times": {"this_property": ["The learned potential PET-OMat, first guess at the structure, which DFT may not use (112 atoms): 14 s on 4 vCPUs (Intel Xeon).", "The learned potential PET-OMat, screening and relaxations of candidate slabs, 4 runs: from 8 s (at most 96 atoms) to 6.5 min (at most 200 atoms, 2 faces) on 16 vCPUs (AMD EPYC), summing to 13 min.", "r²SCAN+U relaxation in a fixed cell, 5 runs (112 atoms, spin-polarised): from 5.4 min (16 k-points, 6 steps) to 14 min (30 k-points, 7 steps) on 16 vCPUs, summing to 50 min.", "r²SCAN+U relaxation in a fixed cell (224 atoms, 8 k-points, spin-polarised, cell with vacuum, 7 steps): 15 min on 32 vCPUs (AMD EPYC).", "r²SCAN+U single point, 8 runs (spin-polarised): from 82 s (112 atoms, 16 k-points) to 14 min (224 atoms, 10 k-points, cell with vacuum) on 16 vCPUs, summing to 34 min.", "r²SCAN+U single point with band energies, 3 runs (spin-polarised): from 37 s (112 atoms, 4 k-points, bands at 1 k-point) to 29 min (224 atoms, 10 k-points, bands at 17 k-points, cell with vacuum) on 16 vCPUs (AMD EPYC), summing to 30 min.", "HSE06 single point with band energies (112 atoms, 4 k-points, bands at 3 k-points, spin-polarised): 6.2 min on 32 vCPUs (AMD EPYC).", "HSE06 single point, with its SCF unconverged, 2 runs (112 atoms, 6 k-points, spin-polarised, cell with vacuum): 39 to 62 min each on 32 vCPUs (Intel Xeon).", "Together these used 99 vCPU-hours.", "These runs were for 2 cuts of its faces together."]}}